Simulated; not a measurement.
{"defect": "a vacancy of Si", "place": "1.6 Å into the Si from interface 2, the lower (001) face of Si under HfSiO₄", "stack": "HfSiO₄ on Si(001)", "series": ["the Si vacancy in a stack of HfSiO₄ on Si(001), by its depth at interface 2, the lower (001) face of Si under HfSiO₄"], "model": "The clean cell has 234 atoms and is 10.9 × 10.9 Å in the plane. It repeats 17 Å of Si and 16 Å of amorphous HfSiO₄, with no vacuum. The cell is a periodic stack of 17 Å of Si(001), at its own r²SCAN lattice in the plane, and 16 Å of amorphous HfSiO₄, of about 5.5 g/cm³. The channel's two faces have 24 Si–O and 4 Si–H bonds, and 2 Si–Si between their own atoms. The film has just enough oxygen to close every shell. The learned potentials NEP89 and PET-MAD melted the film and cooled it over about 160 ps, with restraints that kept the faces' chosen bonds, the layers and a small dipole, and kept it from crystallising. It was chosen from several such quenches for a clean gap and a weak field in the channel, in r²SCAN. r²SCAN made and undid 24 defects in it, to let it settle, and relaxed its atoms and its period. A real interface has many local structures, and this is only one model.", "method": "Plane-wave PAW DFT in our DFT code, with waves that fade out about a cutoff of 510 eV and end at 561, the one k-point (¼, ¼, ¼) and 0.01 eV of Gaussian smearing. The meta-GGA r²SCAN and the screened hybrid HSE06 each relaxed all the atoms, at a fixed lattice. The learned potential PET-MAD, which knows no charge, relaxed 129 starts near this site and proposed 32 forms. Rough neutral single points, and then the relaxed states' orbitals, suggested which charges could be stable with the Fermi level between about -1.6 and 2.6 eV on HSE06's scale below. No charge past ±4 was tried, nor past ±2 in a cell that differs from the clean one only by an O atom or an added H. r²SCAN relaxed the likeliest forms, and some that were built by rule, with the charge +4, +3, +2, +1, 0, −1, −2, −3 or −4. In each charge that it held, it also relaxed any new form among the lowest two that another learned potential found from those forms and 32 or more distortions. That search had two rounds, whose starts and forms are counted together, repeats included. The second had more and other distortions, and handed up to twice as many forms to r²SCAN. HSE06 relaxed the lowest of them and further starts, with the charge +2, +1, 0, −1 or −2. Each charge's lowest state was then solved again, in every functional, with a free spin and a search for lower electronic states. A charge counts only if it stays at the defect. Its periodic images are removed by this study's own solution of Komsa and Pasquarello's model, with a Gaussian charge and a fitted dipole between layers of calculated permittivity, lined up at the far atoms. As a check, HSE06 relaxed each state again in a cell of twice the area, without that search. A layer's band edges are calculated apart, in the same functional on a k-mesh, and lined up by the potential at its inner atoms. They are the bulk material's, and lack a thin layer's confinement, though a monolayer's are those of the lone sheet. A crystal's have r²SCAN's shift from spin–orbit coupling, which nothing else has, and a glass's lie in the tails of its bands. No energy has vibrations or temperature.", "known_errors": "Against 10 measured levels of dangling bonds at Si and SiC under SiO₂, HSE06 was 0.58 eV off on average (28% of the gap). That failed our check, as it did no better between like cases than predicting no change. On Si its +1/0 levels were on average 0.31 eV too low (28%), and its 0/−1 levels 0.13 eV too high (12%). On SiC those of a C adatom over a second-layer C, which may not be the measured centre, were 2.01 eV too high (62%). Against 46 measured levels of main-group defects in bulk crystals, placed in the middle of such stacks' channels, HSE06 gave a value for 43, and was 0.13 eV off on average (7% of the gap). That missed our marks, but beat predicting no change between like cases. Against 24 measured levels of transition metals placed likewise, HSE06 was 0.18 eV off on average (13% of the gap). That passed our check. Against 9 measured levels in insulators, which are less surely assigned, HSE06 gave a value for 7, and was 0.54 eV off on average (8% of the insulator's calculated gap), mostly too low. That missed our marks, but beat predicting no change between like cases. Against 36 measured valence offsets at insulators, HSE06 was 0.73 eV off on average (36% of their size), mostly too low. That missed our marks, but beat predicting no change between like cases. HSE06's isotropic hyperfine couplings were a median of 22% from 9 measured ones. That missed our marks, but beat predicting no change between like cases. A 4×4 k-mesh moved r²SCAN's formation energies of seven defects by up to 0.03 eV (about 1%) in a stack on Si that is 12 Å wide, and a Si vacancy's by 0.18 eV (about 5%) in one of 11 Å. The search for forms had one round unless the method says two, and it can miss a lower one, above all in a glass. After one round, a harder search put some charge over 0.1 eV lower in r²SCAN in 18 of 70 random defects, by 0.55 eV on average (19% of those formation energies) and up to 1.3. After two, a third round did so in 8 of 50 others, by 0.47 eV on average (23% of those formation energies) and up to 1.0. A state with fewer than two unpaired electrons had our DFT code's light search for lower electronic states, and its standard one lowered none of 180 such states. In 139 defects, VASP's r²SCAN levels on the same structures differed by 0.02 eV on average (0.8% of the first layer's HSE06 gap).", "notes": ["In HSE06 these atoms have left their sites in the clean stack, by up to 4.4 Å: in charge +2, +1, 0, −1 and −2, O117. The energies and levels of such a charge include that rearrangement.", "At a level outside the gap of Si, one of the two charges would in time give its carrier to those bands. It stays at the defect here, since this thin cell's gap is wider or its own atoms hold it."], "conventions": "Edges, levels and orbitals count from each functional's own valence edge of Si, where that layer comes nearest to the defect. A formation energy has the Fermi level there, and exchanges atoms with Si. A solid element has its r²SCAN structure, a dense k-mesh, and no spin unless it's Cr, Mn, Fe, Co or Ni. Atoms keep their numbers in the clean stack. The near atoms' places count from the defect's centre, with z across the layers. Each is at its periodic image nearest that, so a bond may cross the cell's edge. An IAO charge is an atom's charge in our DFT code's intrinsic atomic orbitals. A distortion includes any shift of whole layers against each other, which so small a cell can exaggerate.", "the_site_in_the_clean_stack_in_HSE06": {"atoms": [{"atom": "Si14", "bonds_angstrom": ["Si 2.352", "Si 2.369", "Si 2.401", "Si 2.445"], "bond_angles_degrees": [100.1, 100.8, 104.6, 110.4, 116.4, 120.7], "iao_charge": -0.16}], "distances_between_its_neighbours_angstrom": [3.64, 3.73, 3.78, 3.88, 4.08, 4.18]}, "band_edges_eV": {"HSE06": {"Si": {"valence": 0.0, "conduction": 1.13}, "amorphous HfSiO₄": {"valence": -3.32, "conduction": 2.58}}, "HISS": {"Si": {"valence": 0.0, "conduction": 1.41}, "amorphous HfSiO₄": {"valence": -3.76, "conduction": 2.97}}, "TASK": {"Si": {"valence": 0.0, "conduction": 1.0}, "amorphous HfSiO₄": {"valence": -3.07, "conduction": 2.65}}, "r²SCAN": {"Si": {"valence": 0.0, "conduction": 0.76}, "amorphous HfSiO₄": {"valence": -2.78, "conduction": 1.97}}, "G₀W₀ from HSE06, in the bulk crystal, on HSE06's scale, with no like correction to the defect's levels": {"known_error": "G₀W₀'s edges aren't shown to be better than the hybrids'. It has no vertex terms or vibrations, its gap of Si is 1.41 eV, or 26% over the 1.12 measured at room temperature, and a start from r²SCAN made seven crystals' gaps 6 to 15% narrower.", "Si": {"valence": -0.55, "conduction": 0.86}}}, "lowest held charges as the Fermi level rises through the gap of Si": {"HSE06": ["+1", "0", "−1"], "HISS": ["+2", "+1", "−1"], "TASK": ["+1", "0", "−1"], "r²SCAN": ["+1", "0", "−1"]}, "charge_transition_levels": [{"charges": "+2/+1", "eV": {"HSE06": -0.06, "HISS": 0.0, "TASK": -0.25, "r²SCAN": -0.17}, "against Si": {"under the valence edge": ["HSE06", "TASK", "r²SCAN"], "in the gap": ["HISS"]}, "in_HSE06": {"both_charges_can_be_the_lowest": true, "mass_weighted_distortion_angstrom_root_u": 2.2, "note": "The two charges differ in their bonds, so the distortion and any relaxation energy include that rebonding, which may have a barrier.", "from the edges of Si, eV": {"over_valence": -0.06, "under_conduction": 1.18}, "from the edges of amorphous HfSiO₄, eV": {"over_valence": 3.26, "under_conduction": 2.64}, "at the fixed atoms of charge +2": {"vertical_level_eV": 0.14, "relaxation_energy_eV": 0.19}, "eV in a cell of twice the area": -0.05}}, {"charges": "+1/0", "eV": {"HSE06": 0.58, "HISS": 0.9, "TASK": 0.33, "r²SCAN": 0.36}, "against Si": {"in the gap": ["HSE06", "HISS", "TASK", "r²SCAN"]}, "in_HSE06": {"both_charges_can_be_the_lowest": true, "mass_weighted_distortion_angstrom_root_u": 12.6, "that without the shift of the whole Si against the rest": 11.0, "note": "The two charges differ in their bonds, so the distortion and any relaxation energy include that rebonding, which may have a barrier.", "from the edges of Si, eV": {"over_valence": 0.58, "under_conduction": 0.55}, "from the edges of amorphous HfSiO₄, eV": {"over_valence": 3.9, "under_conduction": 2.0}, "at the fixed atoms of charge +1": {"vertical_level_eV": 0.85, "relaxation_energy_eV": 0.27}, "at the fixed atoms of charge 0": {"vertical_level_eV": 0.12, "relaxation_energy_eV": 0.46}, "eV in a cell of twice the area": 0.49}}, {"charges": "0/−1", "eV": {"HSE06": 0.67, "HISS": 0.83, "TASK": 0.37, "r²SCAN": 0.38}, "against Si": {"in the gap": ["HSE06", "HISS", "TASK", "r²SCAN"]}, "in_HSE06": {"both_charges_can_be_the_lowest": true, "mass_weighted_distortion_angstrom_root_u": 3.1, "from the edges of Si, eV": {"over_valence": 0.67, "under_conduction": 0.46}, "from the edges of amorphous HfSiO₄, eV": {"over_valence": 3.99, "under_conduction": 1.91}, "at the fixed atoms of charge 0": {"vertical_level_eV": 1.11, "relaxation_energy_eV": 0.44}, "at the fixed atoms of charge −1": {"vertical_level_eV": 0.5, "relaxation_energy_eV": 0.17}, "eV in a cell of twice the area": 0.68}}, {"charges": "−1/−2", "eV": {"HSE06": 1.51, "HISS": 1.89, "TASK": 1.36, "r²SCAN": 1.2}, "against Si": {"over the conduction edge": ["HSE06", "HISS", "TASK", "r²SCAN"]}, "in_HSE06": {"both_charges_can_be_the_lowest": true, "mass_weighted_distortion_angstrom_root_u": 2.6, "from the edges of Si, eV": {"over_valence": 1.51, "under_conduction": -0.38}, "from the edges of amorphous HfSiO₄, eV": {"over_valence": 4.83, "under_conduction": 1.07}, "at the fixed atoms of charge −2": {"vertical_level_eV": 1.02, "relaxation_energy_eV": 0.49}, "eV in a cell of twice the area": 1.48}}], "U = E(q+1) + E(q−1) − 2E(q), in eV, by q": {"+1": {"HSE06": 0.63, "HISS": 0.89, "TASK": 0.58, "r²SCAN": 0.53}, "0": {"HSE06": 0.09, "HISS": -0.07, "TASK": 0.05, "r²SCAN": 0.03}, "−1": {"HSE06": 0.84, "HISS": 1.07, "TASK": 0.98, "r²SCAN": 0.82}}, "charge_states": [{"charge": "+2", "formation_energy_eV": {"HSE06": 1.95, "HISS": 1.87, "r²SCAN": 2.21}, "in_HSE06": {"net_spin_moment_mu_B": 0, "atoms": [{"atom": "Si6", "bonds_angstrom": {"O118": 1.618, "O124": 1.622, "O117": 1.674, "Si13": 2.373}, "bond_angles_degrees": [102.6, 105.2, 107.8, 110.8, 113.6, 115.7], "iao_charge": 1.45, "iao_charge_in_the_clean_stack": 1.05}, {"atom": "Si24", "bonds_angstrom": {"Si15": 2.313, "Si29": 2.319, "Si32": 2.324}, "bond_angles_degrees": [116.5, 117.5, 118.8], "iao_charge": 0.24, "iao_charge_in_the_clean_stack": 0.01}, {"atom": "Si17", "bonds_angstrom": {"O117": 1.702, "Si30": 2.33, "Si9": 2.332, "Si25": 2.396}, "bond_angles_degrees": [101.4, 106.0, 107.6, 107.8, 109.6, 123.8], "iao_charge": 0.54, "iao_charge_in_the_clean_stack": -0.01}, {"atom": "Si3", "bonds_angstrom": {"O121": 1.581, "Si11": 2.331, "Si2": 2.354}, "bond_angles_degrees": [109.5, 115.0, 121.4], "iao_charge": 0.86, "iao_charge_in_the_clean_stack": 1.07}, {"atom": "Si2", "bonds_angstrom": {"H120": 1.479, "Si9": 2.335, "Si3": 2.354, "Si10": 2.354}, "bond_angles_degrees": [88.9, 101.4, 111.8, 114.7, 116.0, 121.1], "iao_charge": 0.09, "iao_charge_in_the_clean_stack": 0.67}, {"atom": "O117", "bonds_angstrom": {"Si6": 1.674, "Si17": 1.702}, "bond_angles_degrees": [130.6], "iao_charge": -0.89, "iao_charge_in_the_clean_stack": -0.91}, {"atom": "O130", "bonds_angstrom": {"Si199": 1.614, "Hf225": 1.966}, "bond_angles_degrees": [149.1], "iao_charge": -0.83, "iao_charge_in_the_clean_stack": -0.84}, {"atom": "Hf208", "bonds_angstrom": {"O194": 1.946, "O189": 1.975, "O181": 2.012, "O131": 2.148, "O200": 2.27}, "iao_charge": 1.68, "iao_charge_in_the_clean_stack": 1.68}], "distances_across_the_defect_angstrom": {"Si6–Si17": 3.07, "Si17–Si3": 4.01, "Si24–Si17": 4.11, "Si6–Si24": 4.17, "Si6–Si3": 4.38, "Si24–Si3": 5.3}, "new_bonds_angstrom": {"Si2–Si3": 2.35, "Si6–O117": 1.67, "Si17–O117": 1.7, "Hf152–O212": 2.62}, "broken_bonds_angstrom": {"Si2–O117": 3.86, "Si3–O117": 3.56, "O130–Hf208": 2.93}, "largest_move_of_a_host_atom_angstrom": {"within 5 Å": 3.52, "beyond": 0.43}, "localised_orbitals": [{"eV": 0.14, "spin": "both", "filling": 0.0, "share_on_the_near_atoms": 0.61, "largest_shares": {"Si24": 0.38}}, {"eV": 0.54, "spin": "both", "filling": 0.0, "share_on_the_near_atoms": 0.59, "largest_shares": {"Si3": 0.39, "Si11": 0.06, "O121": 0.06}}], "included_correction_for_periodic_images_eV": 0.07, "near_atoms_angstrom": {"O117": [-0.11, -0.89, 0.31], "Si6": [-1.0, -1.68, -0.87], "Si17": [0.96, -1.5, 1.48], "O124": [-1.34, -0.68, -2.1], "Si24": [-1.84, 1.5, 1.7], "Si3": [2.48, 0.95, -1.32], "O118": [-0.07, -2.84, -1.5], "Si11": [2.59, 2.6, 0.32], "Si25": [2.4, -0.12, 2.81], "Si9": [2.52, -2.79, 0.32], "Si2": [3.5, -1.15, -1.02], "Si32": [-0.2, 2.63, 2.91], "Si199": [-1.17, -0.7, -3.74], "Si15": [-2.95, 2.68, 0.05], "Si13": [-2.84, -2.9, 0.0], "Si29": [-2.97, -0.19, 2.82], "Si30": [-0.26, -2.85, 2.93], "O121": [2.73, 1.46, -2.8], "Si1": [1.02, -3.95, -1.02], "H120": [3.79, -1.53, -2.42], "O130": [-2.58, -0.43, -4.46], "Si10": [5.28, -0.07, 0.09], "Hf225": [-4.16, 0.72, -4.72], "O200": [-2.67, 1.84, -5.79], "O181": [-0.24, 0.53, -6.7], "O194": [-2.22, -1.7, -6.97], "Hf208": [-2.14, 0.22, -7.29], "O131": [-4.26, 0.32, -6.96], "O189": [-2.28, 0.19, -9.26]}}, "change of HSE06's formation energy in a cell of twice the area, eV": 0.03, "higher_forms_without_the_electronic_search": {"r²SCAN": [{"eV_higher": 0.03, "net_spin_moment_mu_B": 0, "new_bonds_angstrom": {"Si2–Si3": 2.36, "Si6–O117": 1.67, "Si17–O117": 1.7, "Hf152–O212": 2.62}, "broken_bonds_angstrom": {"Si2–O117": 3.84, "Si3–O117": 3.54, "O130–Hf208": 2.87}}, {"eV_higher": 0.35, "net_spin_moment_mu_B": 0, "new_bonds_angstrom": {"Si2–Si3": 2.37, "Si3–O116": 1.98, "Si6–O117": 1.67, "Si24–O117": 1.69}, "broken_bonds_angstrom": {"Si2–O117": 4.88, "Si3–O117": 4.51}}, {"eV_higher": 0.5, "net_spin_moment_mu_B": 0, "new_bonds_angstrom": {"Si2–Si3": 2.39, "Si3–Si6": 2.47, "Si6–O117": 1.65, "Si24–O117": 1.67}, "broken_bonds_angstrom": {"Si2–O117": 4.54, "Si3–O117": 3.25, "Si6–Si13": 4.21, "O130–Hf208": 2.83}}, {"eV_higher": 0.71, "net_spin_moment_mu_B": 0, "new_bonds_angstrom": {"Si1–O122": 1.83, "Si6–Si24": 2.48, "Si17–O118": 1.67, "Hf152–O212": 2.54}, "broken_bonds_angstrom": {"Si1–O118": 3.96, "O122–Hf179": 3.83, "O130–Hf208": 3.23}}, {"eV_higher": 0.84, "net_spin_moment_mu_B": 0, "new_bonds_angstrom": {"Si2–Si3": 2.34, "Si17–O117": 1.72, "Si24–O117": 1.72, "Hf152–O212": 2.61}, "broken_bonds_angstrom": {"Si2–O117": 4.26, "Si3–O117": 3.67}}, {"eV_higher": 0.88, "net_spin_moment_mu_B": 0, "new_bonds_angstrom": {"Si3–O116": 1.87, "Hf152–O212": 2.54, "Hf179–O187": 2.31}, "broken_bonds_angstrom": {"O122–Hf179": 3.9, "O130–Hf208": 3.07}}, {"eV_higher": 0.96, "net_spin_moment_mu_B": 0, "new_bonds_angstrom": {"Si3–O116": 1.84, "Hf152–O212": 2.59}, "broken_bonds_angstrom": {"O122–Hf179": 3.64, "O130–Hf208": 2.84}}, {"eV_higher": 1.09, "net_spin_moment_mu_B": 0, "new_bonds_angstrom": {"Hf152–O212": 2.59}, "broken_bonds_angstrom": {"O130–Hf208": 3.02}}]}}, {"charge": "+1", "formation_energy_eV": {"HSE06": 1.89, "HISS": 1.87, "r²SCAN": 2.04}, "in_HSE06": {"net_spin_moment_mu_B": 1, "atoms": [{"atom": "Si6", "bonds_angstrom": {"O118": 1.622, "O124": 1.628, "O117": 1.663, "Si13": 2.367}, "bond_angles_degrees": [103.0, 104.7, 107.2, 110.9, 114.5, 115.4], "iao_charge": 1.44, "iao_charge_in_the_clean_stack": 1.05}, {"atom": "Si24", "bonds_angstrom": {"Si15": 2.33, "Si32": 2.333, "Si29": 2.339}, "bond_angles_degrees": [110.6, 112.6, 112.6], "iao_charge": -0.01, "iao_charge_in_the_clean_stack": 0.01}, {"atom": "Si17", "bonds_angstrom": {"O117": 1.693, "Si9": 2.318, "Si30": 2.331, "Si25": 2.399}, "bond_angles_degrees": [102.3, 103.2, 107.1, 108.4, 110.5, 124.7], "iao_charge": 0.54, "iao_charge_in_the_clean_stack": -0.01}, {"atom": "Si3", "bonds_angstrom": {"O121": 1.588, "Si11": 2.325, "Si2": 2.352}, "bond_angles_degrees": [109.1, 115.2, 121.7], "iao_charge": 0.85, "iao_charge_in_the_clean_stack": 1.07}, {"atom": "Si2", "bonds_angstrom": {"H120": 1.481, "Si9": 2.335, "Si3": 2.352, "Si10": 2.356}, "bond_angles_degrees": [89.0, 100.8, 112.9, 114.6, 115.7, 120.8], "iao_charge": 0.09, "iao_charge_in_the_clean_stack": 0.67}, {"atom": "O117", "bonds_angstrom": {"Si6": 1.663, "Si17": 1.693}, "bond_angles_degrees": [133.2], "iao_charge": -0.89, "iao_charge_in_the_clean_stack": -0.91}, {"atom": "O130", "bonds_angstrom": {"Si199": 1.616, "Hf225": 1.968}, "bond_angles_degrees": [147.9], "iao_charge": -0.84, "iao_charge_in_the_clean_stack": -0.84}, {"atom": "Hf208", "bonds_angstrom": {"O194": 1.945, "O189": 1.987, "O181": 2.011, "O131": 2.141, "O200": 2.264}, "iao_charge": 1.68, "iao_charge_in_the_clean_stack": 1.68}], "distances_across_the_defect_angstrom": {"Si6–Si17": 3.08, "Si24–Si17": 3.89, "Si6–Si24": 3.95, "Si17–Si3": 4.0, "Si6–Si3": 4.4, "Si24–Si3": 5.02}, "new_bonds_angstrom": {"Si2–Si3": 2.35, "Si6–O117": 1.66, "Si17–O117": 1.69}, "broken_bonds_angstrom": {"Si2–O117": 3.79, "Si3–O117": 3.53, "O130–Hf208": 2.88}, "largest_move_of_a_host_atom_angstrom": {"within 5 Å": 3.46, "beyond": 0.41}, "hirshfeld_spins": {"Si24": 0.53}, "hyperfine_couplings_MHz": [{"atom": "Si24", "isotope": "Si-29", "isotropic": -283.6, "principal_values": [-419.2, -216.0, -215.5]}, {"atom": "Si23", "isotope": "Si-29", "isotropic": -44.4, "principal_values": [-55.3, -39.6, -38.3]}, {"atom": "Si40", "isotope": "Si-29", "isotropic": -26.3, "principal_values": [-35.6, -22.2, -21.2]}, {"atom": "Si29", "isotope": "Si-29", "isotropic": 6.3, "principal_values": [2.7, 7.1, 9.0]}], "localised_orbitals": [{"eV": 0.79, "spin": "down", "filling": 0.0, "share_on_the_near_atoms": 0.61, "largest_shares": {"Si3": 0.37, "Si11": 0.06, "O121": 0.06}}, {"eV": 0.81, "spin": "up", "filling": 0.0, "share_on_the_near_atoms": 0.6, "largest_shares": {"Si3": 0.4, "Si11": 0.06, "O121": 0.06}}, {"eV": 1.07, "spin": "down", "filling": 0.0, "share_on_the_near_atoms": 0.6, "largest_shares": {"Si24": 0.32}}], "included_correction_for_periodic_images_eV": 0.02, "near_atoms_angstrom": {"O117": [-0.06, -0.95, 0.25], "Si6": [-1.0, -1.72, -0.88], "Si17": [0.98, -1.52, 1.47], "O124": [-1.35, -0.72, -2.12], "Si24": [-1.66, 1.35, 1.52], "Si3": [2.48, 0.95, -1.3], "O118": [-0.1, -2.9, -1.54], "Si11": [2.58, 2.6, 0.33], "Si25": [2.39, -0.12, 2.81], "Si9": [2.51, -2.8, 0.3], "Si2": [3.51, -1.15, -1.0], "Si32": [-0.25, 2.62, 2.89], "Si199": [-1.17, -0.71, -3.74], "Si15": [-2.96, 2.67, 0.11], "Si29": [-2.94, -0.13, 2.8], "Si13": [-2.85, -2.9, 0.02], "Si30": [-0.26, -2.85, 2.93], "O121": [2.72, 1.45, -2.78], "Si1": [1.01, -3.97, -1.02], "H120": [3.79, -1.52, -2.41], "O130": [-2.58, -0.43, -4.49], "Si10": [5.29, -0.06, 0.09], "Hf225": [-4.16, 0.73, -4.69], "O200": [-2.67, 1.84, -5.78], "O181": [-0.24, 0.52, -6.69], "O194": [-2.23, -1.71, -6.98], "Hf208": [-2.15, 0.21, -7.27], "O131": [-4.26, 0.32, -6.96], "O189": [-2.28, 0.18, -9.25]}}, "change of HSE06's formation energy in a cell of twice the area, eV": 0.03, "higher_forms_without_the_electronic_search": {"r²SCAN": [{"eV_higher": 0.08, "net_spin_moment_mu_B": 1, "new_bonds_angstrom": {"Si2–Si3": 2.39, "Si6–O117": 1.67, "Si17–O117": 1.7}, "broken_bonds_angstrom": {"Si2–O117": 3.83, "Si3–O117": 3.38}}, {"eV_higher": 0.35, "net_spin_moment_mu_B": 1, "new_bonds_angstrom": {"Si2–Si3": 2.37, "Si3–O116": 2.01, "Si6–O117": 1.66, "Si24–O117": 1.68}, "broken_bonds_angstrom": {"Si2–O117": 4.95, "Si3–O117": 4.53}}, {"eV_higher": 0.47, "net_spin_moment_mu_B": 1, "new_bonds_angstrom": {"Si1–O122": 1.83, "Si3–Si6": 2.43, "Si6–Si24": 2.45, "Si17–O118": 1.65}, "broken_bonds_angstrom": {"Si1–O118": 4.02, "Si6–Si13": 4.17, "O122–Hf179": 3.63, "O130–Hf208": 3.26}}, {"eV_higher": 0.61, "net_spin_moment_mu_B": 1, "new_bonds_angstrom": {"Si2–Si3": 2.39, "Si6–O117": 1.69}, "broken_bonds_angstrom": {"Si2–O117": 3.32}}, {"eV_higher": 0.75, "net_spin_moment_mu_B": 1, "new_bonds_angstrom": {"Si1–O122": 1.82, "Si6–Si24": 2.48, "Si17–O118": 1.66, "Hf152–O212": 2.6}, "broken_bonds_angstrom": {"Si1–O118": 3.94, "O122–Hf179": 3.76, "O130–Hf208": 3.2}}, {"eV_higher": 1.02, "net_spin_moment_mu_B": 1, "new_bonds_angstrom": {"Si3–O116": 1.83}, "broken_bonds_angstrom": {"O122–Hf179": 3.59}}, {"eV_higher": 1.08, "net_spin_moment_mu_B": 1, "new_bonds_angstrom": {"Hf152–O212": 2.61}, "broken_bonds_angstrom": {"O130–Hf208": 3.04}}, {"eV_higher": 1.5, "net_spin_moment_mu_B": 1, "new_bonds_angstrom": {"Si1–O122": 1.84, "Si3–O116": 1.83, "Si6–Si24": 2.45, "Si17–O118": 1.66, "Hf152–O212": 2.58}, "broken_bonds_angstrom": {"Si1–O118": 3.92, "O122–Hf179": 3.92, "O130–Hf208": 3.2}}]}}, {"charge": "0", "formation_energy_eV": {"HSE06": 2.47, "HISS": 2.77, "r²SCAN": 2.39}, "in_HSE06": {"net_spin_moment_mu_B": 0, "atoms": [{"atom": "Si6", "bonds_angstrom": {"O124": 1.63, "O118": 1.639, "O117": 1.649, "Si13": 2.34}, "bond_angles_degrees": [104.4, 104.5, 105.0, 112.4, 113.1, 117.3], "iao_charge": 1.45, "iao_charge_in_the_clean_stack": 1.05}, {"atom": "Si24", "bonds_angstrom": {"O117": 1.675, "Si29": 2.363, "Si15": 2.378, "Si32": 2.487}, "bond_angles_degrees": [100.8, 101.9, 105.3, 106.4, 112.9, 129.4], "iao_charge": 0.57, "iao_charge_in_the_clean_stack": 0.01}, {"atom": "Si17", "bonds_angstrom": {"Si25": 2.299, "Si9": 2.317, "Si30": 2.375}, "bond_angles_degrees": [100.6, 103.9, 105.7], "iao_charge": -0.26, "iao_charge_in_the_clean_stack": -0.01}, {"atom": "Si3", "bonds_angstrom": {"O121": 1.612, "Si11": 2.311, "Si2": 2.345}, "bond_angles_degrees": [111.1, 111.6, 121.0], "iao_charge": 0.78, "iao_charge_in_the_clean_stack": 1.07}, {"atom": "Si2", "bonds_angstrom": {"H120": 1.48, "Si9": 2.32, "Si10": 2.339, "Si3": 2.345}, "bond_angles_degrees": [90.5, 103.2, 112.0, 112.7, 114.6, 119.7], "iao_charge": 0.1, "iao_charge_in_the_clean_stack": 0.67}, {"atom": "O117", "bonds_angstrom": {"Si6": 1.649, "Si24": 1.675}, "bond_angles_degrees": [153.8], "iao_charge": -0.89, "iao_charge_in_the_clean_stack": -0.91}], "distances_across_the_defect_angstrom": {"Si6–Si24": 3.24, "Si6–Si17": 3.57, "Si24–Si17": 3.63, "Si17–Si3": 3.64, "Si6–Si3": 4.48, "Si24–Si3": 4.68}, "new_bonds_angstrom": {"Si2–Si3": 2.35, "Si6–O117": 1.65, "Si24–O117": 1.67}, "broken_bonds_angstrom": {"Si2–O117": 4.98, "Si3–O117": 3.91}, "largest_move_of_a_host_atom_angstrom": {"within 5 Å": 4.24, "beyond": 0.31}, "localised_orbitals": [{"eV": 0.12, "spin": "both", "filling": 1.0, "share_on_the_near_atoms": 0.66, "largest_shares": {"Si17": 0.34, "Si25": 0.06}}, {"eV": 1.12, "spin": "both", "filling": 0.0, "share_on_the_near_atoms": 0.66, "largest_shares": {"Si3": 0.38}}], "included_correction_for_periodic_images_eV": -0.01, "near_atoms_angstrom": {"O117": [-1.16, -0.05, 0.0], "Si6": [-1.37, -1.41, -0.91], "Si24": [-1.61, 1.05, 1.18], "Si17": [1.23, -1.18, 1.53], "O118": [-0.04, -2.31, -1.24], "Si3": [2.44, 0.94, -1.18], "O124": [-1.85, -0.85, -2.37], "Si32": [-0.19, 2.45, 2.66], "Si9": [2.59, -2.67, 0.38], "Si11": [2.65, 2.6, 0.41], "Si1": [0.96, -3.6, -0.98], "Si2": [3.61, -1.08, -0.98], "Si30": [-0.05, -2.7, 2.84], "Si15": [-2.9, 2.69, 0.03], "O121": [2.54, 1.52, -2.68], "Si29": [-2.87, -0.15, 2.78], "Si25": [2.66, -0.14, 3.0], "Si13": [-2.89, -2.9, 0.05], "H120": [3.94, -1.42, -2.38], "Si10": [5.36, 0.02, 0.12]}}, "change of HSE06's formation energy in a cell of twice the area, eV": -0.05, "higher_forms_without_the_electronic_search": {"HSE06": [{"eV_higher": 0.1, "net_spin_moment_mu_B": 0, "new_bonds_angstrom": {"Si2–Si3": 2.35, "Si6–O117": 1.65, "Si17–O117": 1.68}, "broken_bonds_angstrom": {"Si2–O117": 3.68, "Si3–O117": 3.47}}, {"eV_higher": 0.2, "net_spin_moment_mu_B": 0, "new_bonds_angstrom": {"Si2–Si3": 2.38, "Si6–O117": 1.69}, "broken_bonds_angstrom": {"Si2–O117": 3.3}}], "r²SCAN": [{"eV_higher": 0.09, "net_spin_moment_mu_B": 0, "new_bonds_angstrom": {"Si2–Si3": 2.38, "Si6–O117": 1.69}, "broken_bonds_angstrom": {"Si2–O117": 3.3}}, {"eV_higher": 0.42, "net_spin_moment_mu_B": 0, "new_bonds_angstrom": {"Si2–Si3": 2.38, "Si3–Si6": 2.46, "Si6–O117": 1.64, "Si24–O117": 1.67}, "broken_bonds_angstrom": {"Si2–O117": 4.6, "Si3–O117": 3.25, "Si6–Si13": 3.97}}, {"eV_higher": 0.72, "net_spin_moment_mu_B": 0, "new_bonds_angstrom": {"Si1–O122": 1.84, "Si3–Si6": 2.43, "Si6–Si24": 2.44, "Si17–O118": 1.65}, "broken_bonds_angstrom": {"Si1–O118": 4.03, "Si6–Si13": 3.92, "O122–Hf179": 3.59, "O130–Hf208": 3.22}}, {"eV_higher": 1.02, "net_spin_moment_mu_B": 0, "new_bonds_angstrom": {"Si6–Si17": 2.61}, "broken_bonds_angstrom": {"O130–Hf208": 3.04}}, {"eV_higher": 1.08, "net_spin_moment_mu_B": 0, "new_bonds_angstrom": {"Si3–O116": 1.83, "Si6–Si17": 2.59, "Hf152–O212": 2.56}, "broken_bonds_angstrom": {"O122–Hf179": 3.54, "O130–Hf208": 3.2}}, {"eV_higher": 1.24, "net_spin_moment_mu_B": 0, "new_bonds_angstrom": {"Si1–O122": 1.82, "Si6–Si24": 2.48, "Si17–O118": 1.66}, "broken_bonds_angstrom": {"Si1–O118": 3.88, "O122–Hf179": 3.73, "O130–Hf208": 3.16}}]}}, {"charge": "−1", "formation_energy_eV": {"HSE06": 3.14, "HISS": 3.6, "r²SCAN": 2.78}, "in_HSE06": {"net_spin_moment_mu_B": 1, "atoms": [{"atom": "Si6", "bonds_angstrom": {"O118": 1.636, "O124": 1.636, "O117": 1.644, "Si13": 2.344}, "bond_angles_degrees": [104.0, 104.2, 104.3, 111.5, 113.8, 119.2], "iao_charge": 1.45, "iao_charge_in_the_clean_stack": 1.05}, {"atom": "Si24", "bonds_angstrom": {"O117": 1.671, "Si29": 2.365, "Si15": 2.38, "Si32": 2.484}, "bond_angles_degrees": [101.5, 101.7, 103.7, 106.2, 112.1, 131.2], "iao_charge": 0.58, "iao_charge_in_the_clean_stack": 0.01}, {"atom": "Si17", "bonds_angstrom": {"Si25": 2.3, "Si9": 2.324, "Si30": 2.348}, "bond_angles_degrees": [101.4, 101.5, 107.5], "iao_charge": -0.29, "iao_charge_in_the_clean_stack": -0.01}, {"atom": "Si3", "bonds_angstrom": {"O121": 1.664, "Si11": 2.355, "Si2": 2.375}, "bond_angles_degrees": [104.4, 104.6, 108.5], "iao_charge": 0.49, "iao_charge_in_the_clean_stack": 1.07}, {"atom": "Si2", "bonds_angstrom": {"H120": 1.486, "Si10": 2.333, "Si9": 2.335, "Si3": 2.375}, "bond_angles_degrees": [101.2, 104.3, 109.4, 111.7, 113.9, 115.3], "iao_charge": 0.08, "iao_charge_in_the_clean_stack": 0.67}, {"atom": "O117", "bonds_angstrom": {"Si6": 1.644, "Si24": 1.671}, "bond_angles_degrees": [155.6], "iao_charge": -0.89, "iao_charge_in_the_clean_stack": -0.91}], "distances_across_the_defect_angstrom": {"Si6–Si24": 3.24, "Si24–Si17": 3.57, "Si6–Si17": 3.58, "Si17–Si3": 3.72, "Si6–Si3": 4.2, "Si24–Si3": 4.46}, "new_bonds_angstrom": {"Si2–Si3": 2.37, "Si6–O117": 1.64, "Si24–O117": 1.67}, "broken_bonds_angstrom": {"Si2–O117": 4.88, "Si3–O117": 3.67}, "largest_move_of_a_host_atom_angstrom": {"within 5 Å": 4.28, "beyond": 0.26}, "hirshfeld_spins": {"Si3": 0.56}, "hyperfine_couplings_MHz": [{"atom": "Si3", "isotope": "Si-29", "isotropic": -496.2, "principal_values": [-625.4, -433.8, -429.4]}, {"atom": "Si2", "isotope": "Si-29", "isotropic": -39.9, "principal_values": [-53.0, -34.5, -32.1]}, {"atom": "Si10", "isotope": "Si-29", "isotropic": -42.2, "principal_values": [-48.3, -39.9, -38.4]}, {"atom": "Si11", "isotope": "Si-29", "isotropic": -33.4, "principal_values": [-48.0, -26.5, -25.7]}], "localised_orbitals": [{"eV": 0.18, "spin": "up", "filling": 1.0, "share_on_the_near_atoms": 0.65, "largest_shares": {"Si3": 0.4, "Si11": 0.08, "Si2": 0.06}}, {"eV": 0.5, "spin": "down", "filling": 1.0, "share_on_the_near_atoms": 0.68, "largest_shares": {"Si17": 0.38, "Si25": 0.06}}, {"eV": 0.52, "spin": "up", "filling": 1.0, "share_on_the_near_atoms": 0.68, "largest_shares": {"Si17": 0.37, "Si25": 0.07}}], "included_correction_for_periodic_images_eV": 0.02, "near_atoms_angstrom": {"O117": [-1.21, -0.05, -0.02], "Si6": [-1.38, -1.41, -0.93], "Si24": [-1.6, 1.04, 1.18], "Si17": [1.15, -1.2, 1.59], "Si3": [2.09, 0.92, -1.32], "O118": [-0.07, -2.32, -1.26], "O124": [-1.86, -0.85, -2.39], "Si32": [-0.18, 2.45, 2.65], "Si11": [2.6, 2.53, 0.31], "Si9": [2.55, -2.61, 0.39], "Si2": [3.49, -0.97, -0.98], "Si1": [0.95, -3.59, -0.96], "Si15": [-2.91, 2.68, 0.05], "Si30": [-0.06, -2.74, 2.89], "Si25": [2.65, -0.16, 2.99], "Si29": [-2.87, -0.17, 2.78], "Si13": [-2.9, -2.9, 0.06], "O121": [2.62, 1.58, -2.75], "H120": [3.84, -1.42, -2.36], "Si10": [5.31, 0.0, 0.11]}}, "change of HSE06's formation energy in a cell of twice the area, eV": -0.05, "higher_forms_without_the_electronic_search": {"r²SCAN": [{"eV_higher": 0.13, "net_spin_moment_mu_B": 1, "new_bonds_angstrom": {"Si2–Si3": 2.39, "Si6–O117": 1.65, "Si17–O117": 1.68}, "broken_bonds_angstrom": {"Si2–O117": 3.66, "Si3–O117": 3.3}}, {"eV_higher": 0.22, "net_spin_moment_mu_B": 1, "new_bonds_angstrom": {"Si2–Si3": 2.43, "Si6–O117": 1.65, "Si24–O117": 1.68}, "broken_bonds_angstrom": {"Si2–O117": 4.65, "Si3–O117": 3.45}}, {"eV_higher": 0.31, "net_spin_moment_mu_B": 1, "new_bonds_angstrom": {"Si2–Si3": 2.38, "Si6–O117": 1.69}, "broken_bonds_angstrom": {"Si2–O117": 3.31}}, {"eV_higher": 0.52, "net_spin_moment_mu_B": 1, "new_bonds_angstrom": {"Si2–Si3": 2.39, "Si3–Si6": 2.45, "Si6–O117": 1.64, "Si24–O117": 1.67}, "broken_bonds_angstrom": {"Si2–O117": 4.62, "Si3–O117": 3.24, "Si6–Si13": 3.76}}, {"eV_higher": 1.14, "net_spin_moment_mu_B": 1, "new_bonds_angstrom": {"Si6–Si17": 2.58}, "broken_bonds_angstrom": {"O130–Hf208": 2.99}}, {"eV_higher": 1.18, "net_spin_moment_mu_B": 1, "new_bonds_angstrom": {"Si3–Si6": 2.46}, "broken_bonds_angstrom": {"Si6–Si13": 3.9, "O130–Hf208": 2.96}}, {"eV_higher": 1.64, "net_spin_moment_mu_B": 1, "new_bonds_angstrom": {"Si3–Si6": 2.5}, "broken_bonds_angstrom": {"Si6–Si13": 3.65}}, {"eV_higher": 1.72, "net_spin_moment_mu_B": 1, "broken_bonds_angstrom": {"O130–Hf208": 2.84}}]}}, {"charge": "−2", "formation_energy_eV": {"HSE06": 4.65, "HISS": 5.49, "r²SCAN": 3.98}, "in_HSE06": {"net_spin_moment_mu_B": 0, "atoms": [{"atom": "Si6", "bonds_angstrom": {"O118": 1.633, "O117": 1.638, "O124": 1.64, "Si13": 2.345}, "bond_angles_degrees": [103.5, 104.4, 104.9, 109.0, 114.3, 121.1], "iao_charge": 1.45, "iao_charge_in_the_clean_stack": 1.05}, {"atom": "Si24", "bonds_angstrom": {"O117": 1.664, "Si29": 2.363, "Si15": 2.38, "Si32": 2.486}, "bond_angles_degrees": [101.6, 102.1, 103.8, 104.4, 112.2, 132.4], "iao_charge": 0.58, "iao_charge_in_the_clean_stack": 0.01}, {"atom": "Si17", "bonds_angstrom": {"Si25": 2.302, "Si9": 2.327, "Si30": 2.343}, "bond_angles_degrees": [100.8, 103.1, 108.3], "iao_charge": -0.28, "iao_charge_in_the_clean_stack": -0.01}, {"atom": "Si3", "bonds_angstrom": {"O121": 1.743, "Si11": 2.414, "Si2": 2.419}, "bond_angles_degrees": [95.8, 95.9, 96.0], "iao_charge": 0.16, "iao_charge_in_the_clean_stack": 1.07}, {"atom": "Si2", "bonds_angstrom": {"H120": 1.496, "Si10": 2.334, "Si9": 2.348, "Si3": 2.419}, "bond_angles_degrees": [105.2, 106.3, 109.1, 111.0, 112.3, 113.0], "iao_charge": 0.06, "iao_charge_in_the_clean_stack": 0.67}, {"atom": "O117", "bonds_angstrom": {"Si6": 1.638, "Si24": 1.664}, "bond_angles_degrees": [159.7], "iao_charge": -0.89, "iao_charge_in_the_clean_stack": -0.91}], "distances_across_the_defect_angstrom": {"Si6–Si24": 3.25, "Si24–Si17": 3.58, "Si6–Si17": 3.59, "Si17–Si3": 3.75, "Si6–Si3": 3.94, "Si24–Si3": 4.28}, "new_bonds_angstrom": {"Si2–Si3": 2.42, "Si6–O117": 1.64, "Si24–O117": 1.66}, "broken_bonds_angstrom": {"Si2–O117": 4.82, "Si3–O117": 3.49}, "largest_move_of_a_host_atom_angstrom": {"within 5 Å": 4.34, "beyond": 0.27}, "localised_orbitals": [{"eV": 0.81, "spin": "both", "filling": 1.0, "share_on_the_near_atoms": 0.69, "largest_shares": {"Si17": 0.38, "Si25": 0.06, "Si30": 0.06}}, {"eV": 1.05, "spin": "both", "filling": 1.0, "share_on_the_near_atoms": 0.67, "largest_shares": {"Si3": 0.43, "Si11": 0.08, "Si2": 0.08}}], "included_correction_for_periodic_images_eV": 0.15, "near_atoms_angstrom": {"O117": [-1.26, -0.09, 0.01], "Si6": [-1.39, -1.42, -0.93], "Si24": [-1.6, 1.03, 1.2], "Si17": [1.15, -1.22, 1.61], "Si3": [1.76, 0.88, -1.43], "O118": [-0.09, -2.36, -1.26], "O124": [-1.87, -0.85, -2.39], "Si11": [2.56, 2.42, 0.24], "Si32": [-0.16, 2.45, 2.64], "Si2": [3.4, -0.85, -0.99], "Si9": [2.57, -2.58, 0.36], "Si1": [0.96, -3.59, -0.95], "Si15": [-2.91, 2.67, 0.06], "Si25": [2.66, -0.16, 2.98], "Si30": [-0.06, -2.75, 2.9], "Si29": [-2.87, -0.17, 2.79], "Si13": [-2.9, -2.91, 0.07], "O121": [2.62, 1.61, -2.77], "H120": [3.8, -1.36, -2.34], "Si10": [5.29, -0.02, 0.1]}}, "change of HSE06's formation energy in a cell of twice the area, eV": -0.07, "higher_forms_without_the_electronic_search": {"r²SCAN": [{"eV_higher": 0.15, "net_spin_moment_mu_B": 0, "new_bonds_angstrom": {"Si2–Si3": 2.43, "Si6–O117": 1.65, "Si17–O117": 1.68}, "broken_bonds_angstrom": {"Si2–O117": 3.63, "Si3–O117": 3.23}}, {"eV_higher": 0.21, "net_spin_moment_mu_B": 0, "new_bonds_angstrom": {"Si2–Si3": 2.38, "Si6–O117": 1.71}, "broken_bonds_angstrom": {"Si2–O117": 3.32, "Si6–Si13": 2.75}}, {"eV_higher": 0.25, "net_spin_moment_mu_B": 0, "new_bonds_angstrom": {"Si2–Si3": 2.38, "Si3–Si6": 2.44, "Si6–O117": 1.65, "Si24–O117": 1.64}, "broken_bonds_angstrom": {"Si2–O117": 4.88, "Si3–O117": 3.38, "Si6–Si13": 3.73}}, {"eV_higher": 1.09, "net_spin_moment_mu_B": 0, "new_bonds_angstrom": {"Si3–Si6": 2.46}, "broken_bonds_angstrom": {"Si6–Si13": 3.63, "O130–Hf208": 2.88}}, {"eV_higher": 1.24, "net_spin_moment_mu_B": 0, "new_bonds_angstrom": {"Si6–Si17": 2.59}, "broken_bonds_angstrom": {"O130–Hf208": 2.96}}]}}], "charges_tried_and_not_held": {"r²SCAN": {"+4": "a hole lay in the stack's own filled states, wholly or in part", "+3": "a hole lay in the stack's own filled states, wholly or in part", "−3": "an electron lay in the stack's own empty states, wholly or in part", "−4": "an electron lay in the stack's own empty states, wholly or in part"}}, "agreement_of_the_functionals": {"formation_energies_of_one_sign": "5 of 5"}, "levels_in_a_second_code_eV": {"about": "Single points in VASP 6.6.1, at 600 eV in r²SCAN and 450 eV in HSE06, on the same structures, in the lowest of the spins tried and with no test of where the charge lies, with the same correction, and lined up with our DFT code's band edges by the middle of the clean cell's gap.", "r²SCAN": {"+2/+1": -0.21, "+1/0": 0.36, "0/−1": 0.38, "−1/−2": 1.21}}, "run_times": ["r²SCAN relaxation in our DFT code (234 atoms): 97 s on 16 vCPUs (AMD EPYC).", "search of the defect's forms with the learned potential PET-MAD, 2 runs (233 atoms): 424 to 795 s each on 16 vCPUs (AMD EPYC).", "r²SCAN single point with a search for lower states in our DFT code (234 atoms): 191 s on 16 vCPUs (AMD EPYC).", "r²SCAN rough single points on the proposed forms in our DFT code, 7 runs (233 atoms): 140 to 190 s each on 16 vCPUs (AMD EPYC 9755, Intel Xeon 6975P-C).", "r²SCAN relaxation in our DFT code, 82 runs (233 to 234 atoms): 12 to 38 s each on one H100.", "relaxations with a learned potential, and not DFT, 10 runs (233 atoms): 8 to 16 s each on one shared H100.", "r²SCAN single point with a search for lower states in our DFT code, 10 runs (233 atoms): 14 to 40 s each on one H100.", "HSE06 relaxation in our DFT code (234 atoms): 419 s on 16 vCPUs (AMD EPYC).", "HSE06 single point with a search for lower states in our DFT code (234 atoms): 46 s on one H200.", "HSE06 relaxation in our DFT code, 14 runs (233 to 467 atoms): 18 to 100 s each on one H100.", "HSE06 single point with a search for lower states in our DFT code, 11 runs (233 atoms): 40 to 61 s each on one H100.", "HISS single point with a search for lower states in our DFT code, 6 runs (233 to 234 atoms): 57 to 94 s each on one H100.", "TASK single point with a search for lower states in our DFT code, 5 runs (233 atoms): 15 to 27 s each on one H100.", "TASK single point with a search for lower states in our DFT code (234 atoms): 209 s on 16 vCPUs (AMD EPYC).", "HSE06 relaxation in our DFT code (468 atoms): 43 s on one H200."]}